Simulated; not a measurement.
{"formula": "Rh2ZnB", "space_group": "R3m", "property": "orbital make-up of the electronic states", "method": {"name": "r²SCAN, with Löwdin's projections of the states", "program": "our DFT code", "known_error": "In our tests on 61 crystals, our DFT code and VASP agreed within 0.05 eV on a centre and 1 point on a share nine times in ten, but another choice of orbitals often changes a share by 10 to 60% of itself, and typically moves a centre by 0.1 eV, or by 0.3 for an early metal's d and 0.7 for a metal's p."}, "notes": ["Our DFT code projects the states on free atoms' orbitals, made orthogonal by Löwdin's method, and our own script averages over energy, so counts and shares are approximate.", "A shell's centre is the mean energy of the middle 80% of its filled states, over all its element's atoms, and its marks are the means around their 10% and 90% points. Its count includes its share of the bonds, so a formally empty shell has one too.", "In our tests against measurement (in arXiv:1505.05245 and arXiv:2007.11150), r²SCAN put the d states of Zn and Cd 1.6 to 3.2 eV too high.", "Energies are from the Fermi level, and states are counted down to −12 eV, or −17 for Zn 3d and B 2p. A shell may have gaps between its marks, so its centre is a mean and needn't be a level. Weight in a distant band can pull a mark far out, and the centre too.", "Densities of states are of both spins, and are converged to about 5%, except beside narrow peaks and in dips. Those at the Fermi level are averaged over about 0.1 eV, so beside a steep edge they take in its tail.", "The rest of the states lies in shells that aren't named, such as most elements' outer s, or in no orbital, as between the atoms. Most metals' empty p shells aren't projected on, so their neighbours' counts and shares take in part of that weight."], "caution": "The crystal's structure or ground state is in some doubt; see the notes after the results.", "structure": {"cell": {"a": 2.953, "c": 19.593}, "sites": [["Rh", "3a", 0, 0, 0], ["Rh", "3a", 0, 0, 0.2071], ["Zn", "3a", 0, 0, 0.4374], ["B", "3a", 0, 0, 0.6034]], "relaxed_in": "r²SCAN", "starting_structure": "a calculated one from the Alexandria database"}, "values": {"filled_shells": {"Rh 4d": {"electrons_per_atom": 8.4, "centre_eV": -2.91, "lower_mark_eV": -6.0, "upper_mark_eV": -0.7}, "Zn 3d": {"electrons_per_atom": 10.0, "centre_eV": -7.16, "lower_mark_eV": -7.5, "upper_mark_eV": -6.6}, "B 2p": {"electrons_per_atom": 2.2, "centre_eV": -4.93, "lower_mark_eV": -7.0, "upper_mark_eV": -2.4}}, "states_at_the_fermi_level_per_eV_per_atom": 0.46, "mean_states_per_eV_per_atom_in_ranges_from_the_fermi_level": {"−1.5 to 0 eV": 0.76, "−0.3 to 0 eV": 0.54, "0 to 0.3 eV": 0.41, "0 to 1.5 eV": 0.31}, "shares_at_the_fermi_level_percent": {"Rh 4d": 73, "B 2p": 8, "the rest": 18}, "states_at_the_fermi_level_per_eV_per_atom_of_its_element": {"Rh 4d": 0.68, "Zn 3d": 0.009, "B 2p": 0.15}}, "ground_state": {"method": "r²SCAN", "program": "our DFT code", "energy_above_hull_meV_per_atom": 109, "magnetic_order": "none"}, "notes_on_the_results": {"notes": ["Within 1.5 eV of the Fermi level the density of states, per eV and atom and averaged over about 0.1 eV, is highest (1.25) at −0.95 eV. It stays above half of that from −1.18 to −0.48 eV. Within 1.5 eV of the Fermi level it is lowest (0.21) at the upper end of that range.", "The remaining notes are on the crystal's structure and ground state.", "The crystal lies 109 meV per atom above another structure of this formula, one from OQMD in space group Cmcm."]}, "run_times": {"this_property": ["Our DFT code, r²SCAN single point with density of states (4 atoms, 14×14×14 k-mesh, 26×26×26 k-mesh for the density of states): 28 s on 16 vCPUs (Intel Xeon)."]}}